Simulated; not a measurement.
{"formula": "InHfSbO6", "space_group": "P-31c", "property": "electric field gradients and quadrupole couplings", "method": {"name": "r²SCAN", "program": "dft", "known_error": "In our tests on 74 crystals, 83 quadrupole couplings of various elements lay typically 10% from the measured ones, and within 25% four times in five, though small ones can be far off."}, "notes": ["The gradients are for atoms at rest. Vzz is the tensor's principal value of largest size. A coupling is the size of eQVzz/h, for the isotope's tabulated quadrupole moment Q (Stone, IAEA, INDC(NDS)-0833, 2021).", "Spin–orbit coupling is left out, which can move the gradients at and beside In, Hf and Sb. In our tests it moved some heavy elements' by next to nothing, and Bi's in Bi₂Se₃ by over half.", "The remaining notes are on the crystal's structure and ground state.", "The gap in r²SCAN is typically 20 to 30% too narrow, by our tests."], "values": {"sites": {"In": {"Vzz_1e21_V_per_m2": 1.4, "asymmetry": 0.0, "isotope": "115In", "quadrupole_coupling_size_MHz": 26.2, "highest_NQR_line_MHz": 4.36}, "Hf": {"Vzz_1e21_V_per_m2": 20.7, "asymmetry": 0.0, "isotope": "177Hf", "quadrupole_coupling_size_MHz": 1683, "highest_NQR_line_MHz": 361}, "Sb": {"Vzz_1e21_V_per_m2": 3.46, "asymmetry": 0.0, "Vzz_axis": "along c", "isotope": "121Sb", "quadrupole_coupling_size_MHz": 45.4, "highest_NQR_line_MHz": 13.6}, "O": {"Vzz_1e21_V_per_m2": 8.75, "asymmetry": 0.73, "isotope": "17O", "quadrupole_coupling_size_MHz": 5.42, "highest_NQR_line_MHz": 1.5}}}, "structure": {"cell": {"a": 5.314, "c": 9.111}, "sites": [["In", "2b", 0, 0, 0], ["Hf", "2c", "1/3", "2/3", 0.25], ["Sb", "2d", "2/3", "1/3", 0.25], ["O", "12i", 0.0134, 0.3552, 0.6325]], "relaxed_in": "r²SCAN", "starting_structure": "a calculated one from the Alexandria database"}, "ground_state": {"method": "r²SCAN", "program": "dft", "energy_above_hull_meV_per_atom": 107, "magnetic_order": "none"}, "notes_on_the_results": {"notes": ["By Löwdin's projections, Sb's p orbital along the axis of Vzz holds 0.58 electrons, and the two across it 0.59 each on average. These counts move charge from anions to cations, so they compare only between sites with like neighbours, and to about 0.03 electron. In our tests an imbalance of under 0.2 electron followed the gradient poorly."]}, "run_times": {"this_property": ["r²SCAN single point with electric field gradients (18 atoms, 196 k-points): 13 s on 4 vCPUs (AMD EPYC).", "r²SCAN single point (18 atoms, 196 k-points): 18 s on 4 vCPUs (AMD EPYC).", "Together these used 2.1 vCPU-minutes."]}}